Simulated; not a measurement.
{"formula": "Ag2HgGeTe2S2", "space_group": "C2", "property": "point defect", "of": {"defect": "Hg vacancy"}, "method": {"name": "r²SCAN+rVV10 supercell at one k-point, searched from several starting structures in PBEsol, corrected for its size, and set against HSE06's band edges", "program": "VASP 6.6.1, with our DFT code for the band edges and the permittivity, and pydefect 0.10.1 for the correction", "known_error": "This sort of defect wasn't checked systematically, but donors' levels deeper than 0.1 eV were 0.4 eV from measured ones on average, and anion vacancies' 0.6 eV; formation energies were 0.5 eV off for Schottky and Frenkel pairs, nearly all in halides, and a like calculation of neutral oxygen vacancies was 0.8 eV off."}, "notes": ["Only the nearest neighbours are listed, so longer bonds may be left out.", "The remaining notes are on the crystal's structure and ground state.", "r²SCAN+rVV10 puts Cu's and Ag's filled d levels too high, so such a compound's gap is typically 0.6 to 1.1 eV too narrow, and can close.", "With spin–orbit coupling a gap in r²SCAN+rVV10 is usually too narrow, so it needn't be nearer the real one than the gap without."], "caution": "Some of these results are doubtful; see the notes after them.", "values": {"host_band_gap_eV": 0.86, "stable_charges": [0, -2], "transition_levels": [{"charges": "0/-2", "above_valence_band_eV": 0.57, "below_conduction_band_eV": 0.29}], "formation_energy_with_fermi_level_at_valence_band_top_eV": {"0": 0.94, "-1": 1.73, "-2": 2.09}, "formation_energy_with_fermi_level_in_mid_gap_eV": 0.94, "growth_for_these_energies": {"favours_the_defect": "most", "chemical_potentials_from_elements_at_0_K_eV": {"Hg": -0.32}, "in_equilibrium_with": ["the phases into which the crystal would decompose, in its place", "elemental Te", "solid HgTe from the Materials Project"]}, "opposite_growth": {"chemical_potentials_from_elements_at_0_K_eV": {"Hg": -0.08}, "in_equilibrium_with": ["the phases into which the crystal would decompose, in its place", "elemental Ag", "solid Ag₂Te from the Materials Project", "solid HgTe from the Materials Project"], "adds_to_formation_energy_eV": 0.24}}, "structure": {"cell": {"a": 13.286, "b": 5.929, "c": 5.912, "beta": 114.69}, "sites": [["Ag", "4c", 0.245, 0, 0.3191], ["Hg", "2a", 0, 0.4226, 0], ["Ge", "2b", 0, 0.9197, 0.5], ["Te", "4c", 0.139, 0.1829, 0.8427], ["S", "4c", 0.1063, 0.7268, 0.3582]], "relaxed_in": "r²SCAN+rVV10", "starting_structure": "a calculated one from the Open Quantum Materials Database"}, "ground_state": {"method": "r²SCAN+rVV10", "program": "our DFT code", "energy_above_hull_meV_per_atom": 47, "magnetic_order": "none"}, "notes_on_the_results": {"notes": ["Charges from +2 to −2 were calculated, in a supercell of 48 atoms whose images lie 11.2 Å apart. There, at one mean-value k-point, away from Γ, VASP relaxed 24 defect structures with PBEsol, and then, with r²SCAN+rVV10, the best at each charge that the defect held. A relaxation stops, often at its first step in the second functional, once it is predicted to gain under 4 meV more in the first or 8 meV in the second, and that gain is counted. One that runs out of steps may have up to 50 meV left. The size correction (after Kumagai and Oba) uses a static permittivity of 12.4 to 16.5 by axis, from our DFT code's perturbation theory with r²SCAN. That functional gives this crystal a direct gap of only 0.45 eV, so the permittivity is a rough one, from a coarse k-mesh that avoids the points of high symmetry.", "Aligned by the mean electrostatic potential, HSE06's valence-band top lies 0.31 eV below r²SCAN+rVV10's, and its conduction-band bottom 0.15 eV above r²SCAN+rVV10's, whose gap is 0.40 eV with the supercell's settings. These values leave out spin–orbit coupling, which narrows the ground state's gap by 0.11 eV. Unless it is said below, a deep level stays put while those edges move, so its depth changes by that edge's shift.", "The level (0/−2) takes more than one electron at once (negative U), and there the charge −1 lies 0.22 eV higher.", "At a charge of −2, its 2 nearest S (at first 2.69 Å away) move about 0.1 Å inwards, and its 2 nearest Te (at first 2.78 Å away) move about 0.35 Å inwards. At a charge of 0, one Te atom nearby moves 1.0 Å towards the site, and then has 1 Ge at 2.73 Å, 2 Ag at 2.75 to 3.55 Å and 1 Te at 2.87 Å, while one other Te atom moves 1.0 Å towards the site.", "These energies put the crystal 47 meV per atom above its competing phases of other formulas, so it is taken as level with them, which narrows the chemical potentials' range or fixes them.", "The following capture's numbers are only for information, and aren't settled, since its level may in truth be shallow. At a charge of −1 the defect can capture an electron from the conduction-band bottom, which frees 0.51 eV. The atoms then move, by 6.8 amu^½ Å in mass-weighted distance, and give 0.17 eV to phonons, so the emission peaks at 0.34 eV. Of that relaxation, 0.06 eV is the correction for the cell's size, mostly for the ions' polarisation beyond it. The motion and its forces are only those within the cell. By the forces that set off that motion, the phonons' mean energy is 17 meV, and so the Huang–Rhys factor is 10. That makes the band 0.12 eV wide at half its height in the cold, and 0.22 eV at 300 K. The two states' parabolas cross 0.17 eV up, which is the classical barrier to capture without light. Any error in HSE06's gap passes into these energies. This capture is at the level (−1/−2), 0.35 eV above the valence-band top and 0.51 eV below the conduction-band bottom. That isn't among the levels above, since the state at a charge of −1 misses being stable by 0.22 eV where it comes nearest. In that state, with one unpaired electron and 40% of the atoms' spin on two Te, its 2 nearest S (at first 2.69 Å away) move about 0.05 Å inwards, and its 2 nearest Te (at first 2.78 Å away) move about 0.6 Å inwards.", "At a charge of 0 at least one starting structure didn't settle, or rearranged the whole cell, and is left out. At a charge of 0 or above, the vacancy's holes can bond the anions around it in many ways. So further starting structures brought those anions together, or moved one towards the empty site. The most promising new structures, if any, were also relaxed in r²SCAN+rVV10, and count where it finds them clearly lower. A still lower one isn't ruled out. That near the conduction-band bottom, and at so high a charge, (0/−2) may not lie in the gap at all, given the error of the correction for the cell's size."]}, "run_times": {"this_property": ["Our DFT code, r²SCAN single point, 2 runs (8 atoms): 6 s (48 k-points) and 11 s (200 k-points) on 4 vCPUs.", "Our DFT code, r²SCAN single point with band energies, 4 runs (8 atoms): from 11 s (120 k-points, bands at 10 k-points) to 35 s (120 k-points, bands at 179 k-points) on 4 vCPUs (Intel Xeon), summing to 83 s.", "Our DFT code, HSE06 single point with band energies (8 atoms, 75 k-points, bands at 3 k-points): 81 s on 16 vCPUs (AMD EPYC).", "Our DFT code, HSE06 single point (8 atoms, 75 k-points): 70 s on 16 vCPUs (AMD EPYC).", "Our DFT code, r²SCAN DFPT permittivity and Born charges with their ground state (8 atoms, 42 k-points): 4.3 min on 4 vCPUs (Intel Xeon 6975P-C).", "Our DFT code, r²SCAN DFPT Γ-point phonons with their ground state (8 atoms, 42 k-points): 33 min on 4 vCPUs (Intel Xeon 6975P-C).", "pydefect, finite-size charge corrections, 19 runs: 2 to 4 s each on 4 vCPUs (AMD EPYC), summing to 56 s.", "Its runs, timed or not, include those on the perfect crystal, and any on an element, but not those behind its hull of competing phases."]}}